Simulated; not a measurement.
{"formula": "Ag2CdZn3Ga2S8", "space_group": "P1", "property": "dielectric response", "method": {"name": "r²SCAN perturbation theory, at 0 K", "program": "dft"}, "notes": ["The indices and the reflectance, at normal incidence, hold well below the gap and above the vibrations, and the polarisability is by Clausius and Mossotti's relation. A single permittivity is a mean over directions, and the single index and the reflectance follow from the mean electronic permittivity. The principal indices are listed lowest first, and the birefringence is their spread.", "Tensors have x along a and y in the plane of a and b, and a Born tensor is that of the atom at its site's listed position, with a row for each direction of the field. An element's sites are numbered in the structure's order.", "The listed frequencies are harmonic, at Γ and transverse, with each degenerate set given once. Stability away from Γ wasn't calculated.", "The static permittivity is for a cell that keeps its shape, so it leaves out any part from a piezoelectric strain.", "The remaining notes are on the crystal's structure and ground state.", "r²SCAN puts Cu's and Ag's filled d levels too high, so such a compound's gap is typically 0.6 to 1.1 eV too narrow, and can close."], "caution": "Some of these results are doubtful; see the notes after them.", "structure": {"cell": {"a": 6.421, "b": 6.683, "c": 7.917, "alpha": 90.15, "beta": 90.03, "gamma": 89.86}, "sites": [["Ag", "1a", 0, 0, 0], ["Ag", "1a", 0.4882, 0.3203, 0.515], ["Cd", "1a", 0.9903, 0.4999, 0.2605], ["Zn", "1a", 0.4889, 0.8412, 0.2557], ["Zn", "1a", 0.4868, 0.833, 0.7584], ["Zn", "1a", 0.9888, 0.4995, 0.7581], ["Ga", "1a", 0.4896, 0.3445, 1.0032], ["Ga", "1a", 0.985, 0.9879, 0.5137], ["S", "1a", 0.3424, 0.9647, 0.5087], ["S", "1a", 0.3532, 0.5067, 0.775], ["S", "1a", 0.3851, 0.5047, 0.2431], ["S", "1a", 0.3915, 0.0129, 0.0058], ["S", "1a", 0.8438, 0.3524, 0.9934], ["S", "1a", 0.8523, 0.8547, 0.2726], ["S", "1a", 0.8528, 0.823, 0.7412], ["S", "1a", 0.8839, 0.3138, 0.5241]], "relaxed_in": "r²SCAN", "starting_structure": "a calculated one from the Materials Project"}, "values": {"static_permittivity": 8.76, "electronic_permittivity": 5.74, "ionic_permittivity": 3.02, "refractive_index": 2.4, "principal_refractive_indices": [2.383, 2.392, 2.413], "birefringence": 0.031, "reflectance_below_the_gap": 0.169, "electronic_polarisability_Å3_per_formula_unit": 49.7, "static_permittivity_tensor": [[8.97, 0, -0.02], [0, 8.69, 0.03], [-0.02, 0.03, 8.62]], "electronic_permittivity_tensor": [[5.82, 0.01, -0.01], [0.01, 5.68, 0], [-0.01, 0, 5.72]], "born_charges_e": [{"site": "Ag1", "mean": 0.95, "tensor": [[1.0, -0.02, 0], [-0.02, 0.86, -0.02], [0.01, 0.03, 0.98]]}, {"site": "Ag2", "mean": 0.98, "tensor": [[1.03, 0, 0.03], [0.04, 0.91, -0.01], [-0.03, -0.01, 1.0]]}, {"site": "Cd", "mean": 2.19, "tensor": [[2.26, 0.02, 0.06], [-0.02, 2.14, -0.12], [-0.08, 0.01, 2.16]]}, {"site": "Zn1", "mean": 2.08, "tensor": [[2.1, 0.05, -0.07], [0.02, 2.05, -0.13], [0.08, 0.01, 2.1]]}, {"site": "Zn2", "mean": 2.09, "tensor": [[2.13, -0.02, 0.07], [0.06, 2.04, 0.14], [-0.09, 0.01, 2.1]]}, {"site": "Zn3", "mean": 2.04, "tensor": [[2.11, 0.07, -0.07], [-0.02, 2.03, 0.13], [0.1, 0, 1.97]]}, {"site": "Ga1", "mean": 2.66, "tensor": [[2.74, -0.05, -0.06], [-0.01, 2.69, 0.03], [0.03, 0.02, 2.57]]}, {"site": "Ga2", "mean": 2.67, "tensor": [[2.77, -0.02, 0.02], [-0.02, 2.66, 0.05], [0.02, -0.03, 2.57]]}, {"site": "S1", "mean": -1.97, "tensor": [[-2.46, 0.25, 0.02], [0.22, -1.41, -0.01], [0.01, 0.01, -2.04]]}, {"site": "S2", "mean": -1.96, "tensor": [[-2.09, -0.02, -0.32], [-0.04, -1.94, 0.32], [-0.35, 0.42, -1.84]]}, {"site": "S3", "mean": -1.97, "tensor": [[-2.0, -0.03, 0.3], [-0.04, -2.0, -0.34], [0.31, -0.46, -1.93]]}, {"site": "S4", "mean": -1.94, "tensor": [[-1.41, -0.1, -0.02], [-0.08, -2.41, 0.01], [0, 0, -1.99]]}, {"site": "S5", "mean": -1.96, "tensor": [[-2.49, -0.24, 0.08], [-0.19, -1.42, 0.01], [0.07, 0.06, -1.96]]}, {"site": "S6", "mean": -1.97, "tensor": [[-2.13, 0.01, -0.35], [0, -1.83, -0.34], [-0.39, -0.44, -1.94]]}, {"site": "S7", "mean": -1.95, "tensor": [[-2.11, 0.05, 0.32], [0.04, -1.91, 0.34], [0.34, 0.43, -1.84]]}, {"site": "S8", "mean": -1.94, "tensor": [[-1.47, 0.05, 0.01], [0.07, -2.46, -0.05], [-0.03, -0.07, -1.9]]}], "infrared_active_frequencies_cm-1": [42, 48, 49, 59, 61, 65, 67, 75, 82, 87, 96, 99, 110, 112, 136, 141, 153, 166, 171, 176, 179, 229, 232, 234, 244, 251, 255, 256, 265, 267, 282, 286, 291, 295, 305, 305, 325, 337, 342, 347, 349, 353, 359, 360, 362], "permittivity_that_each_adds": [0.0, 0.0, 0.0, 0.01, 0.0, 0.0, 0.01, 0.01, 0.01, 0.01, 0.01, 0.01, 0.02, 0.02, 0.01, 0.05, 0.12, 0.06, 0.01, 0.02, 0.01, 0.2, 0.18, 0.24, 0.32, 0.09, 0.05, 0.11, 0.05, 0.1, 0.15, 0.29, 0.21, 0.11, 0.06, 0.06, 0.01, 0.03, 0.02, 0.02, 0.05, 0.07, 0.05, 0.04, 0.11], "other_optical_frequencies_cm-1": [], "highest_polar_longitudinal_frequency_cm-1": 381}, "ground_state": {"method": "r²SCAN", "program": "dft", "energy_above_hull_meV_per_atom": 8, "magnetic_order": "none"}, "notes_on_the_results": {"notes": ["The k-mesh may be coarse for the vibrations. It wasn't refined further, since a small error in their forces would change the static permittivity by under 4%.", "Of the 3.02 that the ions add to the mean permittivity, 0.32 comes from the vibration at 244 cm⁻¹ (kinetic energy 81% S) and 0.29 from that at 286 cm⁻¹ (80% S and 14% Zn). The lowest vibration that adds 0.1 or more is at 153 cm⁻¹ (42% Zn, 20% S, 18% Ga and 16% Ag), and adds 0.12. The polar vibrations' mean frequency, weighted by what each adds and taken over inverse squares, is 240 cm⁻¹. That leaves out those under 110 cm⁻¹, which together add only 0.08.", "The lowest optical vibration's kinetic energy is 75% Ag and 14% S, and the highest one's 81% S and 19% Ga."], "on_the_method": {"known_error": "In our tests against measurements, in r²SCAN, electronic permittivities over 5, in transition metals' compounds, were typically 16% too high (12 crystals), and static ones under 20 in those compounds were 13% off (10, mostly measured at room temperature)."}}, "run_times": {"this_property": ["r²SCAN DFPT Γ-point phonons, permittivity and Born charges with their ground state (16 atoms, 48 k-points, further k-points of its own for the field's response): 3.4 min on 16 vCPUs (AMD EPYC)."]}}